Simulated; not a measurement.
{"formula": "LaMoBO6", "space_group": "P2_1/c", "property": "orbital make-up of the electronic states", "method": {"name": "r²SCAN, with Löwdin's projections of the states", "program": "our DFT code", "known_error": "In our tests on 61 crystals, our DFT code and VASP agreed within 0.05 eV on a centre and 1 point on a share nine times in ten, but another choice of orbitals often changes a share by 10 to 60% of itself, and typically moves a centre by 0.1 eV, or by 0.3 for an early metal's d and 0.7 for a metal's p."}, "notes": ["Our DFT code projects the states on free atoms' orbitals, made orthogonal by Löwdin's method, and our own script averages over energy, so counts and shares are approximate.", "A shell's centre is the mean energy of the middle 80% of its filled states, over all its element's atoms, and its marks are the means around their 10% and 90% points. Its count includes its share of the bonds, so a formally empty shell has one too.", "What a shell has below the lowest energy that is counted, as in the 2s bands of N, O and F, is left out, so its count can be short.", "Energies are from the valence-band top, and states are counted down to −12 eV. A shell may have gaps between its marks, so its centre is a mean and needn't be a level. Weight in a distant band can pull a mark far out, and the centre too.", "The shares of the highest filled and the lowest empty state are means over any states that are degenerate with them. Those within 0.3 eV can differ, since a flatter band nearby can outweigh that state.", "The rest of the states lies in shells that aren't named, such as most elements' outer s, or in no orbital, as between the atoms. Most metals' empty p shells aren't projected on, so their neighbours' counts and shares take in part of that weight.", "The d shell of La is wide enough to take in part of the neighbours' states, so its weight in the filled states can be too high.", "The f shell of La is empty in the free atom, so its count is mixed in from other states, and its weight in the filled states depends much on the projection.", "r²SCAN puts the empty f levels of La too low, so their share of the lowest empty states can be too high.", "The remaining notes are on the crystal's structure and ground state.", "In a wide-gap oxide of Ti, V, Nb, Ta, Mo or W, the gap in r²SCAN is typically 0 to 15% below the measured edge of absorption, by our tests."], "structure": {"cell": {"a": 10.304, "b": 4.169, "c": 23.809, "beta": 115.16}, "sites": [["La", "4e", 0.1687, 0.2155, 0.4848], ["La", "4e", 0.3321, 0.7469, 0.7648], ["Mo", "4e", 0.0346, 0.6961, 0.8397], ["Mo", "4e", 0.4663, 0.1713, 0.9097], ["B", "4e", 0.1928, 0.6651, 0.5954], ["B", "4e", 0.3054, 0.1656, 0.6539], ["O", "4e", 0.0333, 0.2217, 0.347], ["O", "4e", 0.0889, 0.7307, 0.0428], ["O", "4e", 0.1025, 0.7165, 0.4224], ["O", "4e", 0.1492, 0.215, 0.2082], ["O", "4e", 0.1506, 0.7191, 0.305], ["O", "4e", 0.2296, 0.1591, 0.1003], ["O", "4e", 0.2683, 0.6588, 0.149], ["O", "4e", 0.3498, 0.741, 0.0418], ["O", "4e", 0.3508, 0.2457, 0.4446], ["O", "4e", 0.3989, 0.2411, 0.3272], ["O", "4e", 0.4094, 0.2344, 0.207], ["O", "4e", 0.4684, 0.747, 0.4026]], "relaxed_in": "r²SCAN", "starting_structure": "a measured one from the Crystallography Open Database"}, "values": {"filled_shells": {"La 5d": {"electrons_per_atom": 1.0, "centre_eV": -2.66, "lower_mark_eV": -4.6, "upper_mark_eV": -0.9}, "La 4f": {"electrons_per_atom": 0.2, "centre_eV": -1.65, "lower_mark_eV": -3.9, "upper_mark_eV": -0.4}, "Mo 4d": {"electrons_per_atom": 3.4, "centre_eV": -3.59, "lower_mark_eV": -4.5, "upper_mark_eV": -2.4}, "B 2p": {"electrons_per_atom": 1.1, "centre_eV": -5.06, "lower_mark_eV": -7.9, "upper_mark_eV": -2.3}, "O 2p": {"electrons_per_atom": 4.8, "centre_eV": -2.11, "lower_mark_eV": -5.0, "upper_mark_eV": -0.4}}, "shares_within_0.3_eV_of_the_valence_band_top_percent": {"O 2p": 97, "La 5d": 1, "La 4f": 1, "the rest": 2}, "shares_within_0.3_eV_of_the_conduction_band_bottom_percent": {"Mo 4d": 56, "O 2p": 31, "La 5d": 5, "La 4f": 3, "the rest": 4}, "shares_of_the_highest_filled_state_percent": {"O 2p": 98, "the rest": 1}, "shares_of_the_lowest_empty_state_percent": {"Mo 4d": 57, "O 2p": 30, "La 5d": 8, "La 4f": 2, "B 2p": 1, "the rest": 2}}, "ground_state": {"method": "r²SCAN", "program": "our DFT code", "energy_above_hull_meV_per_atom": 1, "magnetic_order": "none"}, "run_times": {"this_property": ["Our DFT code, r²SCAN single point with density of states (72 atoms, 54 k-points, 234-point k-mesh for the density of states): 6.4 min on 16 vCPUs (AMD EPYC)."]}}